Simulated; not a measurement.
{"formula": "MgB2O4", "space_group": "C2/c", "property": "Raman spectrum", "method": {"name": "harmonic modes at Γ, from force constants, Born charges and Raman tensors by perturbation theory in r²SCAN, with Placzek's formula for a powder's areas at 532 nm and 300 K, off resonance", "program": "The DFT code, with our own scripts for the modes, their symmetries and their areas", "known_error": "In our tests on 40 insulators, half of 110 measured Raman lines were met within 1.4%, and nine in ten within 7%; the line of largest area was the one that is measured strongest in 8 of 10 crystals (whose spectra we took from memory), and no efficiency was set against a measured one."}, "notes": ["Strongest means of largest area. Widths aren't calculated, and a narrow line may stand taller.", "Only a few kinds of bond are examined in naming a mode's motion, so it may also stretch others.", "The remaining notes are on the crystal's structure and ground state.", "The gap in r²SCAN is typically 20 to 30% too narrow, by our tests."], "caution": "Some of these results are doubtful; see the notes after them.", "structure": {"cell": {"a": 9.274, "b": 5.597, "c": 4.439, "beta": 108.08}, "sites": [["Mg", "4e", 0, 0.1691, 0.25], ["B", "8f", 0.188, 0.392, 0.879], ["O", "8f", 0.1394, 0.4131, 0.538], ["O", "8f", 0.143, 0.151, 0.9774]], "relaxed_in": "r²SCAN", "starting_structure": "a calculated one from the Open Quantum Materials Database"}, "values": {"lines_allowed_by_symmetry": 21, "strongest_line_cm-1": 284, "strongest_line_percent_of_area": 21, "strongest_line_efficiency_1e-9_per_cm_per_sr": 9.2, "total_efficiency_1e-9_per_cm_per_sr": 43, "lines": [{"frequency_cm-1": 231, "symmetry": "Bg", "area_percent_of_strongest": 7, "kinetic_energy_and_motion": "Mg 85%"}, {"frequency_cm-1": 284, "symmetry": "Ag", "area_percent_of_strongest": 100, "kinetic_energy_and_motion": "Mg 86%"}, {"frequency_cm-1": 302, "symmetry": "Ag", "area_percent_of_strongest": 22, "kinetic_energy_and_motion": "O 76%, B 23%"}, {"frequency_cm-1": 341, "symmetry": "Bg", "area_percent_of_strongest": 8, "kinetic_energy_and_motion": "O 60%, Mg 37%"}, {"frequency_cm-1": 401, "symmetry": "Bg", "area_percent_of_strongest": 2, "kinetic_energy_and_motion": "Mg 59%, O 38%"}, {"frequency_cm-1": 429, "symmetry": "Ag", "area_percent_of_strongest": 30, "kinetic_energy_and_motion": "O 79%, B 15%"}, {"frequency_cm-1": 444, "symmetry": "Ag", "area_percent_of_strongest": 7, "kinetic_energy_and_motion": "O 86%"}, {"frequency_cm-1": 471, "symmetry": "Bg", "area_percent_of_strongest": 2, "kinetic_energy_and_motion": "O 73%"}, {"frequency_cm-1": 587, "symmetry": "Bg", "area_percent_of_strongest": 2, "kinetic_energy_and_motion": "O 80%, B 18%"}, {"frequency_cm-1": 600, "symmetry": "Bg", "area_percent_of_strongest": 20, "kinetic_energy_and_motion": "O 86%; stretches B–O"}, {"frequency_cm-1": 605, "symmetry": "Ag", "area_percent_of_strongest": 35, "kinetic_energy_and_motion": "O 51%, B 46%"}, {"frequency_cm-1": 634, "symmetry": "Ag", "area_percent_of_strongest": 75, "kinetic_energy_and_motion": "O 81%, B 19%; stretches B–O"}, {"frequency_cm-1": 650, "symmetry": "Bg", "area_percent_of_strongest": 8, "kinetic_energy_and_motion": "B 62%, O 37%"}, {"frequency_cm-1": 717, "symmetry": "Ag", "area_percent_of_strongest": "<1", "kinetic_energy_and_motion": "O 64%, B 36%"}, {"frequency_cm-1": 787, "symmetry": "Bg", "area_percent_of_strongest": 4, "kinetic_energy_and_motion": "O 95%"}, {"frequency_cm-1": 852, "symmetry": "Ag", "area_percent_of_strongest": 80, "kinetic_energy_and_motion": "O 98%"}, {"frequency_cm-1": 864, "symmetry": "Bg", "area_percent_of_strongest": "<1", "kinetic_energy_and_motion": "O 79%, B 20%"}, {"frequency_cm-1": 964, "symmetry": "Ag", "area_percent_of_strongest": 1, "kinetic_energy_and_motion": "B 55%, O 45%; stretches B–O"}, {"frequency_cm-1": 1102, "symmetry": "Bg", "area_percent_of_strongest": 6, "kinetic_energy_and_motion": "B 90%; stretches B–O"}, {"frequency_cm-1": 1138, "symmetry": "Ag", "area_percent_of_strongest": 50, "kinetic_energy_and_motion": "B 89%; stretches B–O"}, {"frequency_cm-1": 1144, "symmetry": "Bg", "area_percent_of_strongest": 9, "kinetic_energy_and_motion": "B 69%, O 31%; stretches B–O"}], "optical_modes_by_where_symmetry_allows_them": {"Raman": "10Ag + 11Bg", "infrared": "9Au + 9Bu"}, "mean_electronic_permittivity": 2.86}, "ground_state": {"method": "r²SCAN", "program": "dft", "energy_above_hull_meV_per_atom": 34, "magnetic_order": "none"}, "notes_on_the_results": {"notes": ["The line at 852 cm⁻¹ is 80% as strong as the strongest, so a small error could make them change places.", "In the vibration at 284 cm⁻¹, with the largest move of an atom taken as 0.1 Å, the first-order changes of length include 0.00 to +0.02 Å for B–O (1.44 to 1.52 Å long, and changing most at 1.52) and −0.08 to +0.04 Å for Mg–O (2.04 to 2.27 Å long, and changing most at 2.27).", "For the three strongest lines, the sites with at least 15% of the kinetic energy are: Mg (86%) in the Ag line at 284 cm⁻¹; O2 (82%) and O1 (16%) in the Ag line at 852 cm⁻¹; O2 (52%), O1 (29%) and B (19%) in the Ag line at 634 cm⁻¹. An element's sites are numbered in the structure's order.", "A separate calculation of its harmonic spectrum, by frozen waves, found no imaginary mode at its own wavevectors."]}, "run_times": {"this_property": ["r²SCAN DFPT Γ-point phonons, permittivity and Born charges with their ground state (14 atoms, 80 k-points, further k-points of its own for the field's response): 69 s on 4 vCPUs (Intel Xeon Platinum 8259CL).", "r²SCAN DFPT Raman tensors and χ⁽²⁾ with their ground state (14 atoms, 36 k-points, 80-point k-mesh for the density and further k-points of its own for the field's response): 13 s on 16 vCPUs (AMD EPYC).", "Together these used 8.1 vCPU-minutes."]}}